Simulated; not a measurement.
{"formula": "Hf3ZrN", "space_group": "Immm", "property": "orbital make-up of the electronic states", "method": {"name": "r²SCAN, with Löwdin's projections of the states", "program": "our DFT code", "known_error": "In our tests on 61 crystals, our DFT code and VASP agreed within 0.05 eV on a centre and 1 point on a share nine times in ten, but another choice of orbitals often changes a share by 10 to 60% of itself, and typically moves a centre by 0.1 eV, or by 0.3 for an early metal's d and 0.7 for a metal's p."}, "notes": ["Our DFT code projects the states on free atoms' orbitals, made orthogonal by Löwdin's method, and our own script averages over energy, so counts and shares are approximate.", "A shell's centre is the mean energy of the middle 80% of its filled states, over all its element's atoms, and its marks are the means around their 10% and 90% points. Its count includes its share of the bonds, so a formally empty shell has one too.", "What a shell has below the lowest energy that is counted, as in the 2s bands of N, O and F, is left out, so its count can be short.", "Energies are from the Fermi level, and states are counted down to −12 eV. A shell may have gaps between its marks, so its centre is a mean and needn't be a level. Weight in a distant band can pull a mark far out, and the centre too.", "Densities of states are of both spins, and are converged to about 5%, except beside narrow peaks and in dips. Those at the Fermi level are averaged over about 0.1 eV, so beside a steep edge they take in its tail.", "The rest of the states lies in shells that aren't named, such as most elements' outer s, or in no orbital, as between the atoms. Most metals' empty p shells aren't projected on, so their neighbours' counts and shares take in part of that weight.", "These states are calculated without spin–orbit coupling, which would split Hf 5d."], "caution": "The crystal's structure or ground state is in some doubt; see the notes after the results.", "structure": {"cell": {"a": 6.28, "b": 6.377, "c": 9.265}, "sites": [["Hf", "4e", 0.2507, 0, 0], ["Hf", "8l", 0, 0.2522, 0.2439], ["Zr", "4f", 0.2483, 0.5, 0], ["N", "4g", 0, 0.2435, 0]], "relaxed_in": "r²SCAN", "starting_structure": "a calculated one from the Alexandria database"}, "values": {"filled_shells": {"Hf 5d": {"electrons_per_atom": 2.9, "centre_eV": -1.61, "lower_mark_eV": -4.9, "upper_mark_eV": -0.3}, "Zr 4d": {"electrons_per_atom": 2.9, "centre_eV": -1.91, "lower_mark_eV": -5.4, "upper_mark_eV": -0.4}, "N 2p": {"electrons_per_atom": 4.1, "centre_eV": -5.15, "lower_mark_eV": -6.1, "upper_mark_eV": -2.5}}, "states_at_the_fermi_level_per_eV_per_atom": 0.89, "mean_states_per_eV_per_atom_in_ranges_from_the_fermi_level": {"−1.5 to 0 eV": 0.96, "−0.3 to 0 eV": 0.86, "0 to 0.3 eV": 0.72, "0 to 1.5 eV": 0.71}, "shares_at_the_fermi_level_percent": {"Hf 5d": 64, "Zr 4d": 18, "N 2p": 2, "the rest": 16}, "states_at_the_fermi_level_per_eV_per_atom_of_its_element": {"Hf 5d": 0.95, "Zr 4d": 0.81, "N 2p": 0.073}}, "ground_state": {"method": "r²SCAN", "program": "our DFT code", "energy_above_hull_meV_per_atom": 112, "magnetic_order": "none"}, "notes_on_the_results": {"notes": ["Within 1.5 eV of the Fermi level the density of states, per eV and atom and averaged over about 0.1 eV, is highest (1.25) at −1.35 eV. It stays above half of that from −1.98 to +1.08 eV, which reaches beyond those 1.5 eV. Within 1.5 eV of the Fermi level it is lowest (0.58) at +1.25 eV.", "The remaining notes are on the crystal's structure and ground state.", "Another structure of this formula, one from Alexandria in space group Cm, lies 74 meV per atom below the crystal."]}, "run_times": {"this_property": ["Our DFT code, r²SCAN single point with density of states (10 atoms, 8×8×8 k-mesh, 14×14×14 k-mesh for the density of states): 37 s on 16 vCPUs (AMD EPYC)."]}}